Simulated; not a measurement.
{"what": "The passage of one Sc atom through monolayer h-BN with a single B vacancy.", "series": ["Metals through monolayer h-BN with a single B vacancy (the metal changes)", "Sc through openings in monolayer h-BN (the opening changes)"], "method": "Plane-wave PAW DFT in our DFT code, with a smooth cutoff about 510 eV, Gaussian smearing of 0.01 eV, a dipole correction and a search for lower electronic states at each minimum and top. Structures, and every value that names no other method, are from r²SCAN+rVV10 on Γ alone, at its own lattice constant. The values of HSE06+rVV10, rev-vdW-DF2, RPBE are single points at those structures, and not their own minima or saddles. HSE06's rVV10 has our DFT code's own fitted damping. RPBE has no dispersion. The periodic cell is neutral, with one guest, and the sheet free-standing, with no substrate, metal film or field. Energies are static, with no zero-point or thermal terms, and with collinear spin and no spin–orbit coupling.", "search": "The learned potential PET-MAD-S 1.6 proposed the structures: it dropped the atom on up to ten spots of each face (or of one, where they're alike) and put it at 16 random places in the sheet, all within 2.3 Å of the defect's middle, and relaxed 14 ways through, of which 1 had its minima relaxed in DFT. The minima and tops given here were then relaxed in r²SCAN+rVV10, with every atom free and the cell fixed, the tops by a climbing elastic band. The atom was also dropped into the widest channel in r²SCAN+rVV10 itself. The path is the lowest over all those hops, which may be joined through copies by symmetry. Hops that looked far lower than the highest weren't climbed. No path was tried on which the atom stays behind in place of one of the sheet's, so a lower route may exist.", "lab_check": "The barriers are unchecked, as we found no measured one for a metal's passage through a known opening. Against related measurements, mostly on supported sheets or bulk crystals, r²SCAN+rVV10 missed two of our marks. Taking a top under the free atom's energy plus 0.3 eV as passable, it gave 4 of 5 reported outcomes (3 of them inferred with DFT's help), but not the only one that was blocked, Au at bilayer silica. For K on graphene it gave a binding 46% (0.46 eV) stronger, and a height just over 7% lower, than those on graphite, against marks of 25% and 7%. It met our marks on 6 bond lengths in graphene's holes (1.2% off on average; 4 are EXAFS fits of N-doped carbon powders) and on adatoms' sites and magnetism (5 of 6 right, but not Co's site).", "known_errors": "The search can miss a lower path or minimum. A second one, with other random starts and twice the effort, moved 5 of 58 random cases' barriers by over 0.1 eV: one down by 0.4 eV (53%), and four up by 8 to 14%. Another learned potential led DFT to a barrier over 0.1 eV lower in 2 of 27 (by 4 to 5%), and to such a deeper minimum in 1 of 28 (by 7% of its binding). Cells about twice as large moved 10 barriers by 0.05 eV on average (1.5% of their mean, but 45% of the smallest), and their binding energies by up to 7%, though the cases that depend most on the k-mesh weren't among them. In 4 cases VASP, on the same structures, differed by up to 0.02 eV in the barrier (at most 8%) and up to 0.13 eV in the binding energy (29% of that one).", "definitions": "A minimum counts if the guest has pulled none of the sheet's atoms from its place and lies within 3.1 Å of the defect's axis, or else only where no other was found. A landing is the lowest such one that an atom dropped from that side relaxed into, which can lie within the sheet, or at which the proposed paths stopped at over 0.5 Å from the middle on that side, if the way from there has the same top. A barrier is the path's top over that landing, so it leaves out the energy to get away again afterwards. The binding energy is the free atom's and the empty sheet's, less that of the deepest minimum that counts, which needn't lie on the path. A height is over the sheet's middle plane, as that lies about the atom. The solid metal is hcp Sc.", "empty_sheet": {"cell": "N36B35", "unstrained_lattice_constant_A": 2.499, "faces_are_alike": true, "widest_straight_channel_radius_to_the_nuclei_A": 1.56, "buckling_A": 0.51, "cell_moment_muB": {"r²SCAN+rVV10": 1.0, "HSE06+rVV10": 1.0, "rev-vdW-DF2": 1.0, "RPBE": 1.0}, "highest_filled_and_lowest_empty_level_from_the_upper_vacuum_eV": {"r²SCAN+rVV10": [-6.07, -4.8], "HSE06+rVV10": [-6.62, -4.47]}, "about": "This is the lowest form that was found from starts near the plain cut. One whose atoms have hopped to other sites could be lower.", "largest_move_as_the_opening_relaxed_A": 0.3}, "free_atom_moment_muB": {"r²SCAN+rVV10": 1.0, "HSE06+rVV10": 1.0, "rev-vdW-DF2": 1.0, "RPBE": 1.0}, "outcome": "In r²SCAN+rVV10 the opening holds the atom 11.1 eV more tightly than the perfect sheet does, so getting away costs more than passing.", "energies": {"barrier_from_above_eV": {"r²SCAN+rVV10": 2.14, "HSE06+rVV10": 2.1, "rev-vdW-DF2": 2.17, "RPBE": 2.08}, "binding_energy_eV": {"r²SCAN+rVV10": 11.73, "HSE06+rVV10": 11.75, "rev-vdW-DF2": 11.74, "RPBE": 11.04}, "top_over_the_free_atom_eV": {"r²SCAN+rVV10": -9.59, "HSE06+rVV10": -9.65, "rev-vdW-DF2": -9.57, "RPBE": -8.96}, "deepest_minimum_over_the_solid_metal_eV": {"r²SCAN+rVV10": -7.54}, "top_over_the_solid_metal_eV": {"r²SCAN+rVV10": -5.4}, "deepest_minimum_over_an_adatom_on_the_perfect_sheet_eV": {"r²SCAN+rVV10": -11.08, "HSE06+rVV10": -11.46, "rev-vdW-DF2": -11.21, "RPBE": -11.11}, "top_over_an_adatom_on_the_perfect_sheet_eV": {"r²SCAN+rVV10": -8.94, "HSE06+rVV10": -9.36, "rev-vdW-DF2": -9.03, "RPBE": -9.03}}, "agreement": {"barrier_from_above": "The 4 functionals span 0.09 eV (4% of r²SCAN+rVV10's value), and agree on the sign.", "binding_energy": "The 4 functionals span 0.71 eV (6% of r²SCAN+rVV10's value), and agree on the sign.", "top_over_the_free_atom": "The 4 functionals span 0.69 eV (7% of r²SCAN+rVV10's value), and agree on the sign."}, "rates": {"about": "log₁₀ of the passages a second of an atom at the upper landing, by Arrhenius's law with an assumed, and not calculated, attempt frequency of 10¹³ per second. It leaves out getting away on the far side, and the atom's leaving by easier ways.", "at_100_C": {"r²SCAN+rVV10": -15.9, "HSE06+rVV10": -15.4, "rev-vdW-DF2": -16.3, "RPBE": -15.1, "spread_in_decades": 1.2}, "at_400_C": {"r²SCAN+rVV10": -3.0, "HSE06+rVV10": -2.7, "rev-vdW-DF2": -3.2, "RPBE": -2.6, "spread_in_decades": 0.7}}, "landing_from_above": {"height_A": 1.36, "nearest_neighbours_A": {"N": [1.95, 1.95, 1.95]}, "guest_hirshfeld_moment_muB": 0.0, "guest_bader_charge_e": 1.83, "largest_move_of_a_sheet_atom_A": 1.0, "cell_moment_muB": {"r²SCAN+rVV10": 0.0, "HSE06+rVV10": 0.0, "rev-vdW-DF2": 0.0, "RPBE": 0.0}, "highest_filled_and_lowest_empty_level_from_the_upper_vacuum_eV": {"r²SCAN+rVV10": [-5.19, -1.66], "HSE06+rVV10": [-5.71, -1.89]}}, "top_of_the_path": {"height_A": 0.12, "nearest_neighbours_A": {"N": [1.91, 1.91, 1.94], "B": [2.6, 2.6, 2.62, 2.62, 2.65, 2.65]}, "guest_hirshfeld_moment_muB": 0.0, "guest_bader_charge_e": 1.9, "largest_move_of_a_sheet_atom_A": 1.08, "cell_moment_muB": {"r²SCAN+rVV10": 0.0, "HSE06+rVV10": 0.0, "rev-vdW-DF2": 0.0, "RPBE": 0.0}, "highest_filled_and_lowest_empty_level_from_the_upper_vacuum_eV": {"r²SCAN+rVV10": [-6.05, -2.42], "HSE06+rVV10": [-6.61, -2.23]}, "energy_of_bending_the_sheet_alone_eV": 1.54}, "path": {"about": "From above to below, in r²SCAN+rVV10. Energies count from the landing from above, and the images' include the smearing's entropy.", "steps": [{"minimum_eV": 0.0, "height_A": 1.36, "nearest_neighbours_A": {"N": [1.95, 1.95, 1.95]}}, {"hop": "climbed", "top_eV": 2.14, "images_height_A": [1.36, 1.23, 0.12, -0.9, -1.18, -1.31, -1.36], "images_eV": [0.0, 0.18, 2.14, 0.77, 0.37, 0.12, 0.0], "images_cell_moment_muB": [0, 0, 0, 0, 0, 0, 0]}, {"minimum_eV": 0.0, "height_A": -1.36, "nearest_neighbours_A": {"N": [1.95, 1.95, 1.95]}}], "crosses_this_far_from_the_axis_A": 0.0}, "structures": {"about": "Cartesian positions in Å, from r²SCAN+rVV10, of the guest and of 24 of the sheet's atoms about its way.", "cell": [[14.996, 0.0, 0.0], [-7.498, 12.987, 0.0], [0.0, 0.0, 14.0]], "empty": ["N 1.34 -0.78 0.00", "B -1.26 2.16 0.10", "N 0.02 1.59 0.26", "N -1.25 3.62 0.09", "B 1.22 -2.18 0.00", "N 2.50 -2.89 0.01", "B 2.50 0.03 0.00", "N 3.75 -0.72 -0.01", "B 1.28 2.18 0.10", "N 2.52 1.46 0.01", "B 0.00 4.34 0.08", "N 1.26 3.63 0.08", "B 3.74 -2.16 0.00", "B 3.76 2.18 0.00", "N -3.76 -0.73 -0.09", "B -3.75 -2.17 -0.08", "N -2.51 -2.91 -0.08", "B -2.50 0.01 -0.10", "N -1.37 -0.81 -0.26", "B -3.75 2.16 0.00", "N -2.50 1.44 0.00", "B 0.00 -4.35 0.00", "B -1.25 -2.20 -0.10", "N -0.01 -2.91 -0.02"], "landing_from_above": ["Sc 0.00 0.00 1.80", "N 1.42 -0.82 0.74", "B -1.25 2.22 0.38", "N 0.00 1.64 0.74", "N -1.26 3.63 0.06", "B 1.29 -2.19 0.39", "N 2.51 -2.91 0.07", "B 2.55 -0.02 0.39", "N 3.77 -0.72 0.07", "B 1.25 2.22 0.38", "N 2.50 1.45 0.35", "B 0.00 4.34 -0.02", "N 1.26 3.63 0.06", "B 3.76 -2.17 -0.01", "B 3.74 2.16 0.10", "N -3.77 -0.72 0.05", "B -3.76 -2.17 -0.03", "N -2.51 -2.91 0.05", "B -2.55 -0.02 0.38", "N -1.42 -0.82 0.74", "B -3.74 2.16 0.10", "N -2.50 1.45 0.34", "B 0.00 -4.32 0.10", "B -1.30 -2.19 0.38", "N 0.00 -2.89 0.35"], "top_of_the_path": ["Sc 0.01 0.01 0.41", "N 1.51 -0.99 1.04", "B -1.28 2.28 0.39", "N -0.10 1.80 1.04", "N -1.27 3.67 0.05", "B 1.34 -2.25 0.39", "N 2.55 -2.94 0.05", "B 2.59 -0.09 0.73", "N 3.80 -0.75 0.30", "B 1.21 2.29 0.73", "N 2.45 1.42 0.66", "B 0.00 4.37 0.09", "N 1.25 3.66 0.30", "B 3.78 -2.19 0.09", "B 3.71 2.14 0.36", "N -3.79 -0.72 -0.23", "B -3.76 -2.17 -0.25", "N -2.52 -2.92 -0.23", "B -2.53 -0.02 -0.31", "N -1.39 -0.80 -0.65", "B -3.73 2.16 -0.06", "N -2.46 1.43 0.02", "B 0.00 -4.31 -0.06", "B -1.28 -2.19 -0.31", "N 0.01 -2.85 0.03"]}, "run_times": ["relaxation with r²SCAN+rVV10 in our DFT code (2 atoms): 4 s on 8 vCPUs (AMD EPYC).", "starting structures, relaxed by the learned potential PET-MAD-S 1.6 (71 atoms): 75 s on 4 vCPUs (AMD EPYC).", "r²SCAN+rVV10 relaxations in our DFT code, with searches for lower electronic states, 17 runs (71 to 72 atoms): 64 to 225 s each on 16 vCPUs (AMD EPYC).", "a search for resting places and paths, by the learned potential PET-MAD-S 1.6 (72 atoms): 361 s on 8 vCPUs (AMD EPYC).", "r²SCAN+rVV10 climbing elastic band in our DFT code, with a search for lower electronic states at its top (72 atoms): 170 s on 16 vCPUs (AMD EPYC).", "single points in our DFT code, with searches for lower electronic states, by r²SCAN+rVV10, rev-vdW-DF2, RPBE, 4 runs (1 to 72 atoms): 61 to 156 s each on 16 vCPUs (AMD EPYC).", "HSE06+rVV10 single point in our DFT code, started from r²SCAN+rVV10's, with searches for lower electronic states, 4 runs (1 to 72 atoms): 16 to 27 s each on one H200.", "single points in our DFT code, with searches for lower electronic states, by r²SCAN+rVV10 (71 atoms): 61 s on 16 vCPUs (Intel Xeon).", "r²SCAN+rVV10 relaxation of the solid metal in our DFT code (2 atoms): 41 s on 8 vCPUs (Intel Xeon)."]}